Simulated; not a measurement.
{"formula": "Zn3As2O6", "space_group": "Pbam", "property": "vacancy", "of": {"defect": "O vacancy", "site": ["O", "8i", 0.0863, 0.8957, 0.3261], "charge": 0}, "method": {"name": "r²SCAN supercell, relaxed in a fixed cell", "program": "dft", "known_error": "In 25 pure metals the vacancy's energy was 0.3 eV from the measured one on average and up to 1.1 eV off, and O's in twelve oxides 0.8 eV and up to 1.9; no alloy or metallic compound was checked, and of magnetic compounds only two oxides, whose O vacancies were 0.3 and 0.9 eV too high."}, "notes": ["It is in a supercell of 88 atoms that repeats every 9.9 Å.", "In the compound the chemical potential of O is at most its element's, and wherever it is lower, the vacancy costs less by as much.", "Only the neutral defect was calculated, though in a crystal with a gap a charged one may cost less.", "An element's sites are numbered in the order in which the structure lists them.", "The remaining notes are on the crystal's structure and ground state.", "The gap in r²SCAN is typically 20 to 30% too narrow, by our tests."], "structure": {"cell": {"a": 6.139, "b": 14.375, "c": 7.818}, "sites": [["Zn", "4e", 0, 0, 0.1852], ["Zn", "8i", 0.067, 0.2217, 0.2844], ["As", "4g", 0.0885, 0.6254, 0], ["As", "4h", 0.2268, 0.4017, 0.5], ["O", "4g", 0.1657, 0.0614, 0], ["O", "4h", 0.164, 0.2812, 0.5], ["O", "8i", 0.0863, 0.8957, 0.3261], ["O", "8i", 0.1524, 0.6998, 0.1748]], "relaxed_in": "r²SCAN", "starting_structure": "a measured one from the Crystallography Open Database"}, "values": {"formation_energy_with_its_atom_put_in_its_element_eV": 4.24, "the_same_with_no_atom_moved_eV": 4.77, "element_as": "O₂ molecules", "change_of_net_moment_muB": 0.0}, "ground_state": {"method": "r²SCAN", "program": "dft", "energy_above_hull_meV_per_atom": 0, "magnetic_order": "none"}, "notes_on_the_results": {"notes": ["Of the sites that DFT relaxed, the cheapest is O3.", "Relaxing moves the nearest atoms: 1 As by 0.28 Å inwards; 2 Zn by 0.30 Å inwards. The distances that shorten by 0.4 Å or more, to under 3.6 Å, are 1 Zn–Zn from 3.31 to 2.72 Å and 2 As–Zn from 3.26 to 2.78 Å.", "The crystal's gap in r²SCAN is 3.90 eV, and the vacancy leaves 2.0 electrons in it, about 0.7 eV above the valence band. Its empty levels lie down to about 0.2 eV under the conduction band.", "A learned potential (PET-OMat) gave DFT its first guesses, and found no other low minimum by pushing the atoms around this vacancy. From the undistorted crystal, DFT reached the same energy. Also relaxed: O4 from its first guess, 0.03 eV higher (its largest move is Zn's 0.34 Å, its shortest new contact is Zn–Zn at 2.63 Å and its highest filled level lies about 0.9 eV above the valence band); O2, 0.05 eV higher (its largest move is Zn's 0.33 Å, its shortest new contact is Zn–Zn at 2.77 Å and its highest filled level lies about 0.7 eV above the valence band); O1 from its first guess, 0.10 eV higher (its largest move is As's 0.29 Å, its shortest new contact is As–Zn at 2.96 Å and its highest filled level lies about 0.9 eV above the valence band); O4 from a pushed guess, 0.41 eV higher; O1 from a pushed guess, 0.49 eV higher."]}, "run_times": {"this_property": ["The learned potential PET-OMat, relaxations of a supercell with a vacancy (87 atoms, 4 defect positions): 4.9 min on 16 vCPUs (AMD EPYC).", "r²SCAN relaxation in a fixed cell, 10 runs (4 k-points): from 28 s (87 atoms, 6 steps) to 71 s (87 atoms, 8 steps) on 16 vCPUs (Intel Xeon), summing to 7.0 min.", "r²SCAN single point, 27 runs: from 13 s (87 atoms, 4 k-points) to 1.7 min (87 atoms, 16 k-points) on 16 vCPUs (Intel Xeon), summing to 20 min.", "r²SCAN single point (44 atoms, 8 k-points): 16 s on 4 vCPUs (Intel Xeon).", "Together these used 8.5 vCPU-hours.", "Its runs, timed or not, include those on the perfect crystal, but not any shared ones behind its element's energy."]}}